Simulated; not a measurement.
{"property": "capture of carriers at a defect's level", "host": "bixbyite In₂O₃", "formula": "In2O3", "space_group": "Ia-3", "defect": "a vacancy of O next to an interstitial H", "symbol": "v_O–H_i", "level": "(+3/+2)", "series": ["Capture at the levels of v_O–H_i in bixbyite In₂O₃", "Capture at the (+3/+2) level of v_O in bixbyite In₂O₃, alone and with a neighbouring defect", "Capture at the (+3/+2) level of H_i in bixbyite In₂O₃, alone and with a neighbouring defect"], "method": "Every value is calculated by DFT, and not measured, in our plane-wave PAW DFT code. Each is under its method's name: the screened hybrid HSE06; DD-r²SCAN, which is r²SCAN with a share of 1/ε∞ = 0.232 of unscreened exact exchange; the middle-range hybrid HISS; or plain r²SCAN, whose gap is too narrow. The cell has 160 sites, on r²SCAN's lattice, with one mean-value k-point and smooth cutoffs centred on 510 eV (HSE06 and HISS) and 540 eV (DD-r²SCAN and r²SCAN). Each charge's start came from a search of many sites, shapes and spins in r²SCAN and HSE06, on an earlier build. HSE06 relaxed those starts. To find two states that a downhill path joins, one charge's structure is then given the other charge and relaxed. Each method relaxed both states at those spins, and followed each along the line through the minima, with closed shells kept unpolarised. Lower electronic states were searched for at both minima's structures, and not at the other points. The points take a looser SCF tolerance than the default, which moved a test's energy by under 0.2 meV. Where the carrier leaves its orbital on the defect, the difference of the two curves is extended as a straight line. Levels have Kumagai and Oba's correction (Phys. Rev. B 89, 195205), and count from that method's own band edges. The ions beyond the cell are added, as a second vibration that a point charge displaces, to the relaxation energies, Huang–Rhys factors, light, barriers and cross-sections. Cross-sections follow Alkauskas, Yan and Van de Walle (Phys. Rev. B 90, 075202), on each method's anharmonic curves. All take HSE06's electron–phonon coupling with the bands within 26 meV of the edge, uncorrected for the cell's charge, and a point charge's Sommerfeld factor at HSE06's harmonic mean mass. That analysis is by our own code. There is no spin–orbit coupling, dispersion term, vibrational entropy or narrowing of the gap by vibrations.", "lab_check": {"result": "This kind missed most of the marks that were set before it was compared with measurements. Only its levels passed. The figures are HSE06's, mostly for Si, Ge and GaN, and no gate oxide or silicon nitride was checked.", "levels": "Passed in HSE06 and DD-r²SCAN, and missed in the other two. 55 of 57 were found, and missed by 0.13 eV on average (10% of the gap), and by up to 0.67. DD-r²SCAN's missed by 0.13, HISS's by 0.18 and r²SCAN's by 0.28. Differences within a host missed by 0.14 eV, which is 90% of their mean size, though those over 0.2 eV had the right sign in 93% of pairs. The only three in oxides (Ga₂O₃ and ZnO) were all about 0.4 eV too shallow (34 to 71% of their depth). HSE06's gaps of GaN and AlN are 8% too narrow, and the other hybrids' 5 to 16% too wide. Oxides' gaps may be further off.", "relaxation_energies": "Missed. 20 were too large by 0.17 eV on average (53% of the measured mean), as an offset and not a factor, and the other hybrids' were larger still. In GaN about 0.07 eV of that comes from how the measured ones are defined. Changes within a host were good to 28%, and those over 0.1 eV had the right sign in 96% of pairs. Ten phonon energies were 37% too low, largely as they leave out the ions beyond the cell.", "light": "Missed. All 16 energies were too low, by 0.45 eV on average (17%; DD-r²SCAN's missed by 12% and HISS's by 11%) and by up to 1.3 in ZnO, though changes over 0.2 eV within a host all had the right sign. Ten widths in GaN were within 11% on average, but their order was unreliable.", "cross_sections": "Missed badly. 30 of 44 got a value. The 16 that release under three times their relaxation energy were off by a median factor of 10, and by up to 10⁵. The other 14 were off by a median factor of about 6,000, and by up to 10¹⁰ or more, nearly all too low, as were all 7 at attractive centres.", "barriers": "Missed. The cross-sections' own had a value for only 11, which missed by 0.02 eV on average, or as much as their size. Of the 16 classical barriers on the curves, 8 were under 0.1 eV, and the rest were 0.12 to 2.3 eV. So a high barrier or a small cross-section here doesn't show that the real capture is slow."}, "known_error": "A random sample, of 69 levels of 25 defects, was repeated in HSE06 in a cell about twice as large, at one k-point. In gaps over 2 eV the levels moved by 0.3% of the gap on average, the relaxation energies by 1.5% of their mean and the barriers by 5% of theirs. In narrower gaps those were 1.3%, 7% and 27%, the last mostly in a few cases. Cross-sections typically moved under twofold, but at worst by over 10⁵ (in Ge). By the later, fuller set of those repeats, about one in nine distances between the minima, and one in seven Huang–Rhys factors, moved by 10% or more. Searching 26 crossings in all coordinates changed their barriers by about 20% of their mean, and lowered 5 by over 0.1 eV. In a small cell, VASP's HSE06 repeated 172 sums of the two relaxation energies to 0.3% of their mean in the wider gaps, and to 0.5% in the narrower. In one more it ended in another electronic state, and was 55% higher. A barrier that rests on an extended curve is rough. Searching 61 defects again, with three times the random moves, found a lower state at 7 of their 183 stable charges (4%).", "definitions": "Q is the mass-weighted distance along the straight line from the higher charge's minimum (x = 0) to the lower's (x = 1). A charge's relaxation energy is its energy at the other's structure above its own minimum. Its phonon energy is from the cell's curvature along Q about that minimum, and its Huang–Rhys factor counts the phonons in its relaxation. A barrier on the curves is the least classical energy at which the two states meet, with the carrier at its band's edge. Tunnelling or a crossing off the line can make a real activation energy far lower, and a repulsive centre's field adds to it. Marcus's is (released − λ)²/4λ, for the mean relaxation energy λ, where the two are within twofold. A capture is inverted if it releases more than the final charge's relaxation energy. Light's energies are vertical ones, between the level and that band's edge. They're given where they lie in the gap and both charges keep the carrier on the defect, and don't show that it glows. A width is at half height, for a Gaussian. It takes one vibration along the line for all those in the cell, and so is narrower than they would give wherever soft and stiff ones both take part. A cross-section is for direct capture by many phonons alone, into one final structure, and is the coefficient over √(3kT/m), with the density-of-states mass. It leaves out capture through excited or hydrogen-like states, other vibrations, Auger capture and light, so a real one can be far larger. The carrier is taken to be in its band, though many oxides trap holes by themselves. A host's atom between the sites, with an empty site beside it, has sometimes just swung aside by about 1 Å, with its bonds whole. A small v is a vacancy.", "notes_with_values_in_HSE06_unless_they_name_another_method": ["In this host HSE06 traps a hole with no defect, about 0.12 eV from its band's edge. So a defect binds one only by as much as its level is deeper than that.", "Some of these results are doubtful; see the notes after them."], "band_gap_eV": {"HSE06": 2.6, "DD-r²SCAN": 3.52, "HISS": 3.55, "r²SCAN": 1.67}, "level_above_valence_band_eV": {"HSE06": 2.27, "DD-r²SCAN": 2.79, "HISS": 2.97, "r²SCAN": 1.43}, "distance_between_the_minima_u½Å": {"HSE06": 1.99, "DD-r²SCAN": 2.6, "HISS": 2.67, "r²SCAN": 1.73}, "longest_move_of_an_atom_Å": {"HSE06": 0.09, "DD-r²SCAN": 0.12, "HISS": 0.13, "r²SCAN": 0.08}, "part_of_each_relaxation_energy_from_ions_beyond_the_cell_eV": 0.22, "states": [{"charge": 3, "net_spin_μB": 0, "structure_in_HSE06": "One H lies between the sites, with 1 O at 0.98 Å. A 4-fold site of O is empty, 3.16 Å from the H.", "relaxation_energy_eV": {"HSE06": 0.51, "DD-r²SCAN": 0.72, "HISS": 0.79, "r²SCAN": 0.41}, "phonon_energy_meV": {"HSE06": 24, "DD-r²SCAN": 25, "HISS": 25, "r²SCAN": 23}, "Huang_Rhys_factor": {"HSE06": 15.0, "DD-r²SCAN": 23.0, "HISS": 25.0, "r²SCAN": 11.0}}, {"charge": 2, "net_spin_μB": 1, "structure_in_HSE06": "One H lies between the sites, with 1 O at 0.98 Å. A 4-fold site of O is empty, 3.17 Å from the H.", "relaxation_is_a_rough_one_from_an_extended_curve_in": "HSE06, DD-r²SCAN, HISS and r²SCAN", "relaxation_energy_eV": {"HSE06": 0.35, "DD-r²SCAN": 0.51, "HISS": 0.56, "r²SCAN": 0.31}, "phonon_energy_meV": {"HSE06": 15, "DD-r²SCAN": 20, "HISS": 21, "r²SCAN": 13}, "Huang_Rhys_factor": {"HSE06": 12.0, "DD-r²SCAN": 18.0, "HISS": 19.0, "r²SCAN": 9.6}}], "electron_capture": {"reaction": "v_O–H_i(+3) + e⁻ → v_O–H_i(+2)", "centre": "attractive", "energy_released_eV": {"HSE06": 0.34, "DD-r²SCAN": 0.73, "HISS": 0.58, "r²SCAN": 0.24}, "barrier_rests_on_an_extended_curve_in": "HSE06, DD-r²SCAN, HISS and r²SCAN", "barrier_on_the_curves_eV": {"HSE06": 0.0, "DD-r²SCAN": 0.03, "HISS": 0.0, "r²SCAN": 0.0}, "Marcus's_barrier_eV": {"HSE06": 0.0, "DD-r²SCAN": 0.01, "HISS": 0.0, "r²SCAN": 0.01}, "absorbed_light_that_frees_the_carrier_eV": {"HSE06": 0.85, "DD-r²SCAN": 1.45, "HISS": 1.37, "r²SCAN": 0.65}, "no_cross_section": "No usable electron–phonon coupling was obtained."}, "hole_capture": {"reaction": "v_O–H_i(+2) + h⁺ → v_O–H_i(+3)", "centre": "repulsive", "energy_released_eV": {"HSE06": 2.27, "DD-r²SCAN": 2.79, "HISS": 2.97, "r²SCAN": 1.43}, "barrier_on_the_curves_eV": {"HSE06": 0.84, "DD-r²SCAN": 1.2, "HISS": 1.24, "r²SCAN": 0.3}, "Marcus's_barrier_eV": {"HSE06": 1.96, "DD-r²SCAN": 1.91, "HISS": 1.96, "r²SCAN": 0.8}, "emitted_light_eV": {"HSE06": 1.76, "DD-r²SCAN": 2.07, "HISS": 2.18, "r²SCAN": 1.02}, "its_width_at_0_K_eV": {"HSE06": 0.39, "DD-r²SCAN": 0.41, "HISS": 0.43, "r²SCAN": 0.36}, "doubts_on_the_cross_section": "In HSE06 the capture releases over three times its relaxation energy, where one vibration gives far too little, and other routes usually take over. The coupling along the line is very weak, as it is where symmetry forbids it, so other vibrations, or a band just past the edge, may carry the capture. A point charge overstates the repulsion of so heavy or weakly screened a carrier.", "direct_multiphonon_cross_section_at_300_K_cm²": {"HSE06": "under 1e-24", "DD-r²SCAN": "under 1e-24", "HISS": "under 1e-24", "r²SCAN": "under 1e-24"}, "in_HSE06": {"coupling_eV_per_u½Å": 0.0016, "coupling_taken_at": "v_O–H_i(+2)", "Sommerfeld_factor_at_300_K": 2.3e-10}}, "agreement_between_methods": {"the_level_lies": {"in the gap's upper half": "HSE06, DD-r²SCAN, HISS and r²SCAN"}, "the_lower_barrier_on_the_curves_is": {"the electron's": "HSE06, DD-r²SCAN, HISS and r²SCAN"}, "the_electron's_capture_is": {"not inverted": "HSE06 and r²SCAN", "inverted": "DD-r²SCAN and HISS"}, "the_hole's_capture_is": {"inverted": "HSE06, DD-r²SCAN, HISS and r²SCAN"}, "range_of_λ_among_the_hybrids_as_percent_of_its_mean": 42}, "atoms_in_HSE06": {"orbital_that_takes_the_carrier": "By Löwdin's projections at x = 0.5 and one k-point, which can make like atoms differ, it has 6% on In2 (mostly p) and 6% on In4 (mostly s), and 27% on the half of the atoms that is furthest from the defect.", "bonds_and_near_distances_that_change_most_Å_from_+3_to_+2": ["In4–In2 4.222 → 4.052", "In5–In2 4.284 → 4.135", "In4–In5 3.748 → 3.645", "In10–O6 2.438 → 2.342", "In8–O5 2.343 → 2.284", "O2–In1 2.327 → 2.268", "O5–In9 2.253 → 2.212", "In6–O4 2.307 → 2.270", "In2–O7 2.112 → 2.148"], "shortest_distances_between_a_vacancy's_neighbours_Å": ["In–In 3.63 → 3.55 (3.36 in the perfect crystal)", "In–In 3.66 → 3.55 (3.37 in the perfect crystal)", "In–In 3.72 → 3.64 (3.37 in the perfect crystal)", "In–In 3.75 → 3.65 (3.36 in the perfect crystal)", "In–In 4.22 → 4.05 (3.84 in the perfect crystal)", "In–In 4.28 → 4.13 (3.86 in the perfect crystal)"], "columns": "atom | place at x = 0, in Å from the defect's middle | move to x = 1, in Å | moments at x = 0 and 1, in μB | Bader charges likewise", "nearest_atoms": ["H1 | 0.88 1.08 0.75 | 0.01 0.01 0.01 | 0.00 0.00 | 0.61 0.61", "O1 | 1.54 1.51 1.34 | 0.01 0.00 0.02 | 0.00 0.00 | -1.31 -1.32", "O2 | -0.41 1.54 -0.37 | 0.01 0.05 0.00 | 0.00 0.03 | -1.32 -1.32", "In1 | 0.68 3.37 0.56 | -0.01 -0.01 -0.01 | 0.00 0.01 | 1.97 1.96", "In2 | -1.92 -2.29 -2.45 | 0.03 0.04 0.07 | 0.00 0.11 | 1.90 1.78", "In3 | 0.45 0.45 -2.02 | -0.03 -0.03 0.01 | 0.00 0.07 | 1.93 1.85", "In4 | -1.92 0.49 0.72 | 0.01 -0.06 -0.06 | 0.00 0.10 | 1.92 1.81", "O3 | -0.47 -0.64 1.83 | -0.01 0.00 0.05 | 0.00 0.02 | -1.30 -1.31", "O4 | 1.72 -0.68 -0.76 | 0.05 0.01 -0.01 | 0.00 0.03 | -1.31 -1.31", "In5 | 0.90 -1.98 0.76 | -0.06 0.03 -0.05 | 0.00 0.07 | 1.92 1.86", "O5 | -0.43 -1.03 -3.26 | 0.00 0.02 -0.09 | 0.00 0.04 | -1.29 -1.30", "In6 | 3.31 0.30 0.59 | 0.00 -0.01 0.00 | 0.00 0.01 | 1.98 1.97", "In7 | 1.02 0.28 3.21 | -0.01 -0.01 0.00 | 0.00 0.01 | 1.98 1.97", "O6 | -2.68 -3.15 -0.74 | -0.06 -0.07 0.00 | 0.00 0.03 | -1.31 -1.31", "In8 | -1.86 0.38 -4.47 | 0.01 -0.01 -0.01 | 0.00 0.01 | 1.98 1.97", "In9 | 0.70 -2.56 -4.48 | 0.00 0.01 -0.01 | 0.00 0.01 | 1.97 1.97", "O7 | -3.31 -3.43 -3.55 | 0.03 0.03 0.02 | 0.00 0.00 | -1.31 -1.31", "In10 | -4.05 -4.75 -1.96 | 0.01 0.01 0.01 | 0.00 0.01 | 1.97 1.97"]}, "curves_in_HSE06": {"columns": "x | Q in u½Å | the cell's energy in eV above its own minimum, of v_O–H_i(+3) | of v_O–H_i(+2). Brackets mark a point that the curve leaves out, as one charge's electrons are changing their state there or before it, and a dash one that wasn't obtained.", "points": ["-3.13 | -6.23 | 2.596 | (2.774)", "-2.28 | -4.54 | 1.395 | (1.583)", "-1.48 | -2.95 | 0.595 | (0.781)", "-0.71 | -1.41 | 0.138 | (0.298)", "0.00 | 0.00 | 0.000 | (0.082)", "0.25 | 0.50 | 0.018 | (0.045)", "0.50 | 1.00 | 0.070 | 0.021", "0.75 | 1.49 | 0.159 | 0.006", "1.00 | 1.99 | 0.283 | 0.000", "2.26 | 4.51 | 1.466 | 0.276", "2.79 | 5.55 | 2.226 | 0.625", "3.53 | 7.03 | (3.559) | 1.413", "4.29 | 8.55 | (5.208) | 2.606"]}, "repeats": {"HSE06_in_80_sites_at_one_k_point": {"note": "A relaxation energy is a rough one, from an extended curve.", "level_above_valence_band_eV": 2.24, "distance_u½Å": 1.84, "relaxation_energies_eV": [0.51, 0.38], "barriers_eV": {"electron": 0.0, "hole": 0.85}}, "HSE06_in_320_sites_at_one_k_point": {"level_above_valence_band_eV": 2.25, "distance_u½Å": 0.83, "relaxation_energies_eV": [0.23, 0.2], "barriers_eV": {"electron": 0.03, "hole": "over 2.5"}}}, "host_crystal": {"primitive_cell_Å": ["5.0785 5.0785 5.0785", "5.0785 -5.0785 -5.0785", "-5.0785 5.0785 -5.0785"], "supercell_matrix": [[-1, 1, 0], [-1, -1, -2], [-1, -2, -1]], "nearest_image_Å": 14.4, "means_over_directions_in_r²SCAN": {"optical_permittivity": 4.31, "static_permittivity": 10.5, "mean_longitudinal_optical_phonon_meV": 70}, "masses_of_one_band_and_valley_in_HSE06": {"electron": {"density_of_states": 0.22, "harmonic_mean": 0.22}, "hole": {"density_of_states": 5.0, "harmonic_mean": 4.4}}}, "notes_on_the_results": {"notes_with_values_in_HSE06_unless_they_name_another_method": ["v_O–H_i(+2) is never the lowest charge (a negative U), by at least 0.24 eV: +3 and +1 are equal at 2.02 eV from the valence band's edge.", "In the search for starts this pair at +3 and +2 lay above its separated parts at every Fermi level, so there it isn't bound, and would last only while they can't move."]}, "run_times": ["HSE06 relaxation and search for lower electronic states in our DFT code, 3 runs (160 atoms): 23 to 29 s each on one H200.", "HSE06 in our DFT code: both charges' relaxations, the points of both curves, and the searches for lower electronic states, 3 runs (80 to 320 atoms): 77 to 599 s each on one H200.", "HSE06 relaxation of the perfect supercell, and band edges in the primitive cell, in our DFT code, 2 runs (80 to 160 atoms): 11 to 18 s each on one H200.", "HSE06 electron–phonon couplings with the band edges in our DFT code (160 atoms): 144 s on one H200.", "DD-r²SCAN in our DFT code: both charges' relaxations, the points of both curves, and the searches for lower electronic states (160 atoms): 244 s on one H200.", "DD-r²SCAN relaxation of the perfect supercell, and band edges in the primitive cell, in our DFT code (160 atoms): 17 s on one H100.", "HISS in our DFT code: both charges' relaxations, the points of both curves, and the searches for lower electronic states (160 atoms): 238 s on one H200.", "HISS relaxation of the perfect supercell, and band edges in the primitive cell, in our DFT code (160 atoms): 38 s on one H200.", "r²SCAN in our DFT code: both charges' relaxations, the points of both curves, and the searches for lower electronic states (160 atoms): 605 s on 32 vCPUs (AMD EPYC).", "r²SCAN relaxation of the perfect supercell, and band edges in the primitive cell, in our DFT code (160 atoms): 28 s on 32 vCPUs (AMD EPYC).", "HSE06 relaxation of the perfect supercell, and band edges in the primitive cell, in our DFT code (320 atoms): 21 s on one H100."]}